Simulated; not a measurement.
{"formula": "LaYBi", "space_group": "I4/mmm", "property": "Bader charges", "method": {"name": "r²SCAN+rVV10, with Bader's analysis of the density", "program": "our DFT code", "known_error": "In our tests on over 100 crystals, our DFT code's and VASP's mean charges of an element differed by 0.01 e in the median, and by about 0.3 e at most, in perchlorates, where our DFT code's match a calculation with all the electrons."}, "notes": ["A Bader charge is not an oxidation state: in a salt it's usually smaller, and in an alloy it also counts how the atoms share the space.", "Our own script averages the atoms' charges, and gives any maximum of the density on a bond between two like atoms of a non-metal or metalloid to those atoms.", "Electrons between the atoms, as in an electride, count as an atom's unless the density has a maximum there.", "The values leave out spin–orbit coupling."], "caution": "The crystal's structure or ground state is in some doubt; see the notes after the results.", "values": {"mean_charges_e": {"La": 0.43, "Y": 1.48, "Bi": -1.91}, "mean_basin_volumes_Å3": {"La": 28.1, "Y": 19.8, "Bi": 43.6}}, "structure": {"cell": {"a": 4.51, "c": 17.997}, "sites": [["La", "4c", 0, 0.5, 0], ["Y", "4e", 0, 0, 0.1796], ["Bi", "4e", 0, 0, 0.3544]], "relaxed_in": "r²SCAN+rVV10", "starting_structure": "a calculated one from the Alexandria database"}, "ground_state": {"method": "r²SCAN+rVV10", "program": "our DFT code", "energy_above_hull_meV_per_atom": 34, "magnetic_order": "ferromagnetic"}, "notes_on_the_results": {"notes": ["The remaining notes are on the crystal's structure and ground state.", "Another structure of this formula, one from Alexandria in space group P4/nmm, lies 31 meV per atom below the crystal.", "DFT often gives a metal weak moments that the real one lacks, so this one's may not be real."]}, "run_times": {"this_property": ["Our DFT code, r²SCAN+rVV10 single point with Bader charges (6 atoms, 512 k-points, spin-polarised): 1.9 min on 4 vCPUs (AMD EPYC)."]}}